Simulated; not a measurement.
{"fragment": "H", "formula": "H", "covered_by": "hfac*, 3 in the cell, or 1.7 a nm²", "abbreviations": {"hfac": "hexafluoroacetylacetonate, C5HO2F6"}, "face": "Rh(211)", "about": "Part of a network of reactions for the thermal atomic layer deposition of Rh on itself. The slab was cut from the crystal at rev-vdW-DF2's lattice (a = 3.811 Å), and is 8.4 Å thick, with its lowest 50% of atoms held. It has (111) terraces three atoms wide, between (100) steps. In rev-vdW-DF2's tests of this slab with Cl, CO and an adatom, a finer k-mesh than the energies' moved an energy of adsorption by up to 0.02 eV (1.3%), a wider cell (where the site was the same) by 0.006 eV (0.4%), and more held layers by 0.03 eV (1.7%), where the percentages are of those energies' mean size. The clean slab has no moment in rev-vdW-DF2, but r²SCAN+rVV10 has a magnetic state that is 2 meV an atom lower, which isn't used.", "method": "Plane-wave PAW DFT in our DFT code. rev-vdW-DF2 made the structures and vibrations, from starts that learned potentials proposed, and r²SCAN+rVV10, optB88-vdW and RPBE are single points on those structures. optB88-vdW is close kin to rev-vdW-DF2, so their agreement shows little. RPBE has no dispersion, so it binds large fragments too weakly, to the slab and to each other. A star marks what is adsorbed. Energies are electronic, with no zero-point energy unless they say so. PET-MAD ran with D3 dispersion. The slab is Rh120, with its lowest 60 atoms held, in a cell of 1.78 nm² by 27.5 Å, with a dipole correction. Its k-mesh is 2×2 shifted for structures and 2×2 shifted for energies, which are extrapolated from a Gaussian smearing of 0.2 eV. Each energy had a search for lower electronic states. rev-vdW-DF2's also tested for a magnet, and the other methods have spin only where it found one. In a bond or a structure the slab's atoms are marked (s) and the layer's (l), and z is from the slab's highest atom under the layer alone. Atoms count as bonded within 1.22 times the sum of their covalent radii plus 0.1 Å, and hollows of different stacking aren't told apart. Wavenumbers are with the slab held still, so by the reduced mass the stretch of a bond to one of its atoms is too low, by up to about half where that atom is much the lighter. The layer is held still too, so the stretch of a heavy atom's bond to one of its light atoms can be several times too low. The layer's copies are spectators, and whatever the equation names is added to them. Every structure has that same count, which stay whole on the slab but are arranged anew, and its energy is taken against the layer alone, as its own search arranged it, which needn't be the lowest way. What is added can squeeze the spectators into the rest of a small cell, which can cost more than on a wide face at this coverage. Only a metal atom that is added, bare or in a complex, may bond to spectators, and not if one of its ligands is their like. Any other bond to one counts as another species, and so as another step. Whether such a layer would form, or last at a process's temperature, isn't tested here.", "the_layer_alone_in_rev-vdW-DF2": {"copies_by_their_bonds": {"C to 1 Rh (×2); O to 1 Rh (×2)": 3}}, "known_errors": ["Against 9 binding energies of H, O and small molecules on Ru, Rh and Ir, derived from measurements, the mean absolute error was 0.33 eV (29% of the mean size) in rev-vdW-DF2, 0.49 (43%) in r²SCAN+rVV10, 0.33 (29%) in optB88-vdW and 0.29 (25%) in RPBE. In rev-vdW-DF2, all of them were too strong. RPBE's error is mostly that of NH₃ and two alkanes, which it binds too weakly or not at all. In rev-vdW-DF2, 7 differences between them of over 0.2 eV (0.61 on average) were 25% off, and 100% had the right sign. So rev-vdW-DF2 missed our pass mark (0.2 eV and 25%, with differences under 50% off and 85% right in sign). Trends between faces are barely tested. No measured case had a halogen, a precursor or a large ligand, or was on Mo or a compound.", "That check is of clean faces. Among spectators only two values were checked, water's binding among O on Ru and CO's barrier to burning among O on Rh (with 0.44 of a layer, against the measured 0.5), and the mean absolute error was 0.18 eV (20% of the mean size) in rev-vdW-DF2, 0.33 (37%) in r²SCAN+rVV10, 0.18 (21%) in optB88-vdW and 0.27 (30%) in RPBE. These are too few for a pass.", "A lower arrangement may exist. A fragment that is no step's reactant has seldom had such a start.", "Of 161 random states and tops on covered faces, a search twice as long from another seed found one lower by over 0.1 eV for 29 (18%), by 1.12 eV at most, and only a higher one for 25. It found one for 1 of the 2 that had none.", "In 14 random cases with no spin in the narrower cells, VASP's r²SCAN+rVV10 gave the saddles' heights over their two ends within 0.008 eV of this program's on average (1.0% of their mean size), and 0.04 eV at worst."], "search": "The learned potential PET-MAD relaxed 66 starts, and then 32 changes to the lowest. Some were set aside, as it bonded to a spectator (4 starts); a spectator broke up (2 starts). Another learned potential relaxed the lowest again. DFT relaxed 4 of the proposed structures.", "reaction": "0.5 H2(g) → H*", "its_energy_eV": {"covered": {"rev-vdW-DF2": -0.54, "r²SCAN+rVV10": -0.64, "optB88-vdW": -0.5, "RPBE": -0.42, "range": "0.22 eV, 42% of their mean size (0.14 eV without RPBE)", "signs": "agree"}, "clean": {"rev-vdW-DF2": -0.56, "r²SCAN+rVV10": -0.68, "optB88-vdW": -0.52, "RPBE": -0.43}}, "rise_from_the_clean_face_eV": {"rev-vdW-DF2": 0.02, "r²SCAN+rVV10": 0.03, "optB88-vdW": 0.02, "RPBE": 0.01, "range": "0.02 eV, of values near zero (0.01 eV without RPBE)", "signs": "too near zero to tell"}, "in_rev-vdW-DF2": {"bonded": "H to 2 Rh", "bonded_on_the_clean_face": "H to 2 Rh", "bonds_to_the_slab_Å": {"H1–Rh(s)": [1.76, 1.76]}, "bader_charge_e": -0.16, "work_function_eV": {"the_layer_alone": 5.8, "with_it": 5.83}, "wavenumbers_cm-1": "299 1036 1314", "to_the_nearest_spectators_Å": ["H1–F(l) 3.31", "H1–O(l) 4.51", "H1–F(l) 4.75"], "structure_Å": "H1 0.00 0.00 0.96; Rh(s) -0.76 1.21 -0.07; Rh(s) -0.23 -1.41 -0.08; F(l) 1.41 2.08 3.11; O(l) 0.12 -4.39 1.99; F(l) -3.47 -3.11 1.89"}, "notes": ["Some of the clean face's values are from a cell of another width."], "run_times": ["a search for a fragment's layers with the learned potential PET-MAD (218 atoms): 7,872 s on 16 vCPUs (AMD EPYC).", "anneals by molecular dynamics, and relaxations with a learned potential, and not DFT (162 atoms): 142 s on one shared H100.", "relaxations with a learned potential, and not DFT, 2 runs (162 to 163 atoms): 2 to 3 s each on one shared H100.", "rev-vdW-DF2 relaxation of a slab in our DFT code, 9 runs (162 to 163 atoms): 321 to 932 s each on 16 vCPUs (AMD EPYC, Intel Xeon).", "rev-vdW-DF2 single point on a slab in our DFT code, with a search for lower electronic states, 4 runs (162 to 163 atoms): 86 to 1,123 s each on 16 vCPUs (AMD EPYC, Intel Xeon).", "a search for a fragment's poses with the learned potential PET-MAD (121 atoms): 96 s on 16 vCPUs (AMD EPYC).", "a search for a fragment's poses among spectators with the learned potential PET-MAD (163 atoms): 600 s on 16 vCPUs (Intel Xeon).", "r²SCAN+rVV10 single point on a slab in our DFT code, with a search for lower electronic states, 2 runs (162 to 163 atoms): 515 to 538 s each on 16 vCPUs (AMD EPYC, Intel Xeon).", "optB88-vdW single point on a slab in our DFT code, with a search for lower electronic states, 2 runs (162 to 163 atoms): 146 to 151 s each on 16 vCPUs (AMD EPYC).", "RPBE single point on a slab in our DFT code, with a search for lower electronic states, 2 runs (162 to 163 atoms): 92 to 162 s each on 16 vCPUs (AMD EPYC, Intel Xeon).", "rev-vdW-DF2 force constants of an adsorbate by finite differences in our DFT code (163 atoms): 560 s on 16 vCPUs (Intel Xeon)."]}